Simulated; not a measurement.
{"formula": "C10Cl8", "space_group": "P2_1/c", "property": "point defect", "of": {"defect": "Cl vacancy", "site": ["Cl", "4e", 0.2454, 0.5694, 0.2563]}, "method": {"name": "HSE06 supercell at one k-point, with the atoms held where r²SCAN+rVV10 left them after a search in PBEsol, and corrected for its size", "program": "VASP 6.6.1, with our DFT code for the band gap and the permittivities, and pydefect 0.10.1 for the correction", "known_error": "Seven anion vacancies' levels were 0.5 eV from measured ones on average."}, "notes": ["The remaining notes are on the crystal's structure and ground state.", "In a crystal of molecules, the gap in r²SCAN+rVV10 was typically 35 to 45% narrower than by G₀W₀ in our tests."], "caution": "Some of these results are doubtful; see the notes after them.", "values": {"host_band_gap_eV": 2.91, "stable_charges": [0, -1], "transition_levels": [{"charges": "0/-1", "above_valence_band_eV": 2.33, "below_conduction_band_eV": 0.58}]}, "structure": {"cell": {"a": 9.655, "b": 7.086, "c": 19.317, "beta": 111.02}, "sites": [["C", "4e", 0.0334, 0.1245, 0.2373], ["C", "4e", 0.0578, 0.1752, 0.1162], ["C", "4e", 0.0946, 0.6797, 0.4181], ["C", "4e", 0.1075, 0.1294, 0.316], ["C", "4e", 0.1248, 0.1243, 0.1924], ["C", "4e", 0.1238, 0.6185, 0.3006], ["C", "4e", 0.1855, 0.6376, 0.3769], ["C", "4e", 0.2596, 0.1053, 0.3477], ["C", "4e", 0.277, 0.0723, 0.2267], ["C", "4e", 0.3433, 0.0636, 0.3029], ["Cl", "4e", 0.0176, 0.1822, 0.3759], ["Cl", "4e", 0.1608, 0.2435, 0.5662], ["Cl", "4e", 0.1757, 0.7356, 0.5099], ["Cl", "4e", 0.2454, 0.5694, 0.2563], ["Cl", "4e", 0.3487, 0.1178, 0.4417], ["Cl", "4e", 0.3726, 0.6151, 0.4226], ["Cl", "4e", 0.3777, -0.0074, 0.1754], ["Cl", "4e", 0.4748, 0.4986, 0.156]], "relaxed_in": "r²SCAN+rVV10", "starting_structure": "a measured one from the Crystallography Open Database"}, "ground_state": {"method": "r²SCAN+rVV10", "program": "our DFT code", "energy_above_hull_meV_per_atom": 128, "magnetic_order": "none"}, "notes_on_the_results": {"notes": ["Charges from +3 to −1 were calculated, in a supercell of 144 atoms whose images lie 12.0 Å apart. There, at one mean-value k-point, away from Γ, VASP relaxed eleven defect structures with PBEsol, and then, with r²SCAN+rVV10, the best at each charge that the defect held. A relaxation stops, often at its first step in the second functional, once it is predicted to gain under 4 meV more in the first or 8 meV in the second, and that gain is counted. One that runs out of steps may have up to 50 meV left. The size correction (after Kumagai and Oba) uses a static permittivity of 2.4 to 4.3 by axis. Of three sites it is on the one that is lowest at a charge of +1, by 0.06 and 0.21 eV in PBEsol. Its other charges were started only there, and on another site its levels may differ. Of the eight sites that Cl has, only three were calculated.", "VASP then ran HSE06 on two of the defect's structures and on the perfect cell, with the atoms held. Those are the states that were stable in r²SCAN or might become so, and the hybrid hasn't tested any other charge. The valence-band top is the perfect cell's highest level, moved by r²SCAN's step from its k-point to the true top, and the gap of 2.9 eV is HSE06's by our DFT code.", "As the Fermi level rises through the gap, the defect's charge goes from 0 to −1. (0/−1) lies 2.33 eV above the valence-band top and 0.58 eV below the conduction-band bottom. No positive state was found to be stable in the gap.", "Counting from the valence-band top, the study from r²SCAN+rVV10's energies, in the same gap, has (0/−1) at 2.22 eV.", "At a charge of 0, with one unpaired electron and 67% of the atoms' spin on one C, its nearest C (at first 1.72 Å away) moves about 0.05 Å outwards. At a charge of −1, its nearest C (at first 1.72 Å away) moves about 0.05 Å inwards.", "HSE06 often makes so wide a gap too narrow, by a few tenths of an eV or, in the widest, by over 2 eV, so levels may lie further from one edge or both than is given, and one just inside the true gap may be missed."]}, "run_times": {"this_property": ["Our DFT code, r²SCAN single point, 2 runs (72 atoms): 8 s (8 k-points) and 27 s (36 k-points) on 16 vCPUs (Intel Xeon).", "Our DFT code, r²SCAN single point with band energies, 4 runs (72 atoms): from 30 s (18 k-points, bands at 4 k-points) to 74 s (8 k-points, bands at 38 k-points) on 16 vCPUs, summing to 3.6 min.", "Our DFT code, HSE06 single point with band energies (72 atoms, 4 k-points, bands at 3 k-points): 4.3 min on 32 vCPUs (Intel Xeon).", "Our DFT code, r²SCAN DFPT Γ-point phonons, permittivity and Born charges with their ground state (72 atoms, 12 k-points, further k-points of its own for the field's response): 8.0 min on 16 vCPUs (Intel Xeon).", "pydefect, finite-size charge corrections, 11 runs: 2 to 4 s each on 4 vCPUs, summing to 31 s.", "Its runs, timed or not, include those on the perfect crystal, and the semilocal search for the defect's structures."]}}